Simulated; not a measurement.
{"material": "amorphous Sn₅₈Ge₂₈In₁₄ oxide", "nominal_atomic_percent": {"Ge": 9.56, "In": 4.78, "O": 65.87, "Sn": 19.8}, "how_its_cells_were_made": "The learned potential PET-MAD-S 1.6 cooled 6 melts of about 101 atoms (starting temperature 3200 to 4000 K) at 71 to 89 K/ps, with its pressure corrected to DFT's, to 45% of their starting temperature, and then to 300 K in a few ps. VASP, in r²SCAN+rVV10 without spin, then relaxed each glass's atoms and volume at 0 K. Springs kept the hot anions from pairing. So fast a quench leaves more disorder than a real glass has, and the composition may really crystallise or unmix.", "cell": "Number 5 of 6. One cell's values scatter about the glass's.", "atoms_in_the_cell": {"Ge": 10, "In": 4, "O": 66, "Sn": 20}, "structure": {"method": "A learned potential's quench, last relaxed in r²SCAN+rVV10 by our DFT code.", "cubic_cell_side_angstrom": 10.89, "positions_angstrom": {"Ge": [[2.15, 8.68, 7.47], [7.0, 3.66, 3.28], [8.3, 0.32, 5.78], [7.23, 7.68, 2.35], [4.04, 5.56, 10.78], [3.69, 7.44, 4.91], [2.91, 4.95, 7.9], [8.0, 9.3, 9.43], [9.25, 4.75, 9.19], [4.38, 10.34, 5.89]], "In": [[6.7, 4.29, 0.1], [4.25, 5.06, 3.03], [10.18, 7.44, 7.57], [3.88, 1.67, 3.61]], "O": [[9.42, 1.39, 10.76], [3.38, 8.72, 8.79], [10.0, 0.48, 5.13], [4.73, 5.55, 7.66], [7.16, 0.75, 4.57], [4.37, 1.08, 5.47], [8.8, 4.13, 2.78], [6.89, 2.46, 9.78], [0.98, 1.76, 7.13], [4.14, 1.08, 8.85], [8.34, 7.86, 8.44], [4.68, 5.98, 4.86], [0.13, 9.16, 3.78], [4.24, 10.23, 0.06], [9.51, 10.57, 8.75], [0.53, 10.61, 1.39], [1.15, 7.47, 8.44], [9.01, 0.44, 2.32], [3.15, 4.86, 1.27], [5.45, 9.83, 7.14], [0.51, 9.29, 6.92], [5.38, 3.43, 4.14], [8.23, 1.5, 7.0], [1.41, 3.87, 8.75], [4.46, 9.01, 4.69], [5.45, 7.35, 2.54], [9.02, 9.16, 10.87], [7.23, 2.23, 2.14], [10.48, 3.9, 5.17], [7.5, 5.07, 8.97], [4.62, 3.82, 10.25], [7.62, 9.04, 3.6], [8.22, 9.56, 6.37], [1.37, 9.62, 10.16], [0.75, 7.3, 0.87], [6.22, 8.48, 9.5], [6.67, 9.28, 1.35], [1.43, 1.25, 10.25], [1.84, 5.1, 6.54], [5.69, 6.12, 10.47], [3.56, 3.25, 7.67], [9.88, 5.37, 7.58], [6.27, 3.22, 7.03], [6.74, 6.69, 6.54], [6.15, 4.71, 2.07], [8.21, 6.81, 1.18], [2.79, 7.51, 6.35], [2.78, 3.56, 3.58], [2.89, 1.69, 1.67], [2.86, 5.87, 9.48], [7.73, 6.6, 3.81], [0.23, 4.16, 1.0], [2.69, 9.34, 2.06], [9.6, 7.06, 5.58], [10.11, 6.06, 9.99], [0.09, 2.16, 2.56], [6.99, 10.79, 9.3], [3.63, 7.37, 0.48], [8.77, 4.12, 0.17], [10.64, 6.28, 2.99], [5.06, 0.03, 2.68], [2.75, 10.28, 6.73], [2.71, 6.94, 3.54], [9.69, 3.12, 8.58], [7.59, 4.33, 4.91], [1.68, 0.58, 4.23]], "Sn": [[9.4, 5.35, 4.39], [2.41, 0.01, 0.66], [5.9, 4.78, 5.97], [5.29, 2.79, 8.63], [1.69, 3.33, 1.96], [7.08, 0.02, 2.71], [10.8, 0.21, 3.22], [0.93, 0.12, 5.99], [10.44, 10.51, 10.55], [6.42, 6.7, 8.58], [9.29, 2.55, 1.51], [4.65, 8.98, 1.67], [0.24, 3.88, 7.01], [4.99, 10.06, 9.07], [2.25, 2.04, 8.67], [2.03, 7.72, 10.23], [9.99, 5.88, 1.07], [8.45, 1.49, 8.94], [7.83, 7.96, 5.31], [1.16, 7.91, 2.72]]}}, "density": {"method": "The volume that VASP's r²SCAN+rVV10 gave after the learned potential's quench.", "known_error": "It was 4% from the measured density (root mean square) in 45 oxide glasses and dense films.", "g_per_cm3": 5.93}, "thermal_conductivity": {"method": "Calculated by the harmonic theory of Allen and Feldman, in r²SCAN+rVV10 without spin, by our plane-wave PAW DFT code. That relaxed the cell's atoms again at its volume, to 0.003 eV/Å, and found its force constants by perturbation theory, at 500 eV and Γ. They were interpolated to 4×4×4 wavevectors, with the long-ranged forces of the Born charges. A mode's diffusivity sums its couplings to the others by the heat flux, and we gave that sum's delta function a Gaussian's standard deviation of 1.1 meV, which is four spacings of the lower half of the modes. The modes have Bose–Einstein statistics, and the structure is frozen at every temperature. Anharmonicity, the long free paths of sound waves, any electrons' heat and a film's interfaces are left out.", "known_error": "It usually reads low, and it failed its check on films. For about 55 bulk oxide glasses at room temperature, it gave a median 0.8 of the measured value, and 0.65 to 1.1 for eight in ten. About a quarter of those were measured as diffusivities, which we multiplied by our own heat capacities. For 19 oxide and nitride films the median was 0.8 too, but that range was 0.5 to 1.6, and it predicted the changes between one laboratory's films no better than assuming none. In–Zn and In–Ga–Zn oxides read 0.45 to 0.75, and no oxide of Hf or Zr could be checked. Other temperatures are nearly unchecked, and the cold values can be much lower still, as Si₃N₄'s was at 100 K.", "at_300_k_w_per_m_k": 0.705, "along_x_y_and_z_at_300_k_w_per_m_k": [0.737, 0.68, 0.697], "by_temperature_w_per_m_k": {"100 K": 0.39, "150 K": 0.513, "200 K": 0.599, "250 K": 0.661, "300 K": 0.705, "400 K": 0.759, "500 K": 0.79, "600 K": 0.808}}, "dielectric_response": {"method": "Perturbation theory in r²SCAN+rVV10 by our DFT code, on a shifted 2×2×2 mesh, with the ions' part from the harmonic modes at Γ. One soft mode can dominate that part in a cell.", "known_error": "These weren't themselves checked against measurements. In 356 oxide cells both constants were a median 2% above those of a method in VASP, whose static constant erred by about 25% against measured oxides. That one was 1.6 to 1.8 times too high for five of nine films with much La or Zr, and only 0.4 to 0.6 of the four highest measured constants, those of Nb₂O₅, SrTa₂O₆, LaLuO₃ and a bismuth borate.", "electronic_dielectric_constant": 3.96, "static_dielectric_constant": 14.1, "mean_born_charges_e": {"Ge": 3.57, "In": 3.42, "O": -1.98, "Sn": 4.05}}, "run_times": ["r²SCAN+rVV10 relaxation, perturbation theory with a field and Allen–Feldman sums in our DFT code (100 atoms): 611 s on 16 vCPUs (AMD EPYC)."]}